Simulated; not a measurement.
{"title": "Infrared bands of the groups that end fluorinated bixbyite In₂O₃(111), with 3.4 bridging F per nm²", "sort": "a face's ending", "surface": "fluorinated bixbyite In₂O₃(111), with 3.4 bridging F per nm²", "series": [{"series": "faces that are ended with F", "what_changes": "the surface", "here": "fluorinated bixbyite In₂O₃(111), with 3.4 bridging F per nm²"}], "method": {"structures": "The slab was cut from the bulk crystal, with 3 trilayers, of which the lowest is held. Some of the top layer's O were each exchanged for two F, at places that were sought with the learned potential PET-MAD and ranked in r²SCAN+rVV10. Its back has the same ending, which is held too. r²SCAN+rVV10 in our DFT code relaxed the slab. The periodic cell is 14.32 by 14.32 Å at 120°, with about 10 Å of vacuum along z. For this record each method relaxed all but the 43 held atoms again, in that same cell, by our quasi-Newton optimiser on VASP's forces, to 0.015 eV/Å unless a doubt says otherwise.", "dft": "Plane-wave PAW DFT in VASP 6.6.1, with a cutoff of 520 eV, the Γ point alone, Gaussian smearing of 0.01 eV, a dipole correction, and no spin unless a note says so. A value is r²SCAN+rVV10's unless it names another method.", "vibrations": "Each method's force constants are from central differences of its forces, at ±0.03 Å, or ±0.015 Å for an H on C, N, O, F or another H. Only the atoms whose positions are listed move: the top's ending groups, and usually the atoms that hold them. The others are held in place, and atoms that a translation of the slab relates share their constants.", "bands": "A band gathers nearby modes with one assignment, and gives their summed intensity and their mean wavenumber, weighted by the intensities of r²SCAN+rVV10's modes. Another method's modes, and those with every moving H replaced by D, are matched by overlap, and left out where that is poor. Modes under 300 cm⁻¹ aren't given, nor the slab's own, nor most that are dark because like groups move out of phase. A band's coupling is the kinetic energy that the held neighbours would have as free masses, as a share of its own. It's stated from 4%, where the band is less sure, and the band is left out from 8%, or from 30% for a ligand's own motion. Some that are given still lie among the slab's own phonons, and would mix with them.", "assignments": "Symmetric and antisymmetric compare a bridge's bonds to like atoms, and otherwise the like bonds of the atom that is named first.", "intensities": "An intensity is the usual double-harmonic one, per mole of cells, for only the named directions of the field. The normal one is from the slope of the whole cell's dipole, so it includes the slab's screening, and is that for a field in the vacuum. No in-plane one is given for a structure with spin, a gap under 0.5 eV or Born charges that failed our checks, where a band that looks weak may be strong for a field along the surface."}, "known_errors": ["Against 27 measured bands of groups on oxides and nitrides, mostly as powders or films, r²SCAN+rVV10's wavenumbers (with anharmonicity for stretches of H, and otherwise harmonic) are a median 1.5% off, or 27 cm⁻¹, with 11 too high. 25 are within 6%, and the worst is 9% off. Of 24 differences of 20 cm⁻¹ or more between like bands, 19 have the right sign, and their median error is 60%. 2 more measured bands couldn't be matched with a calculated one. 1 hadn't finished, and couldn't turn the verdict. That missed our marks, which were a median of 2.5%, nine in ten within 6%, four signs in five, and differences to 50%.", "Intensities weren't checked on surfaces. In 21 measured bands of 8 small gases, r²SCAN+rVV10's are a median 18% off, and lie between 0.7 and 1.6 times the measured ones, which are themselves unsure by 10 to 20%.", "On 10 structures, letting one more shell of atoms move moved the bands above 1200 cm⁻¹ by a median of under 0.1% (at most 0.9%), and moved or split the lower ones by a median 0.7% (at most 7.4%). The former's intensities of over 10 km/mol changed by a median of under 1% (at most 87%).", "On 10 structures, a cutoff of 800 eV with finer grids (or on a metal a finer k-mesh and semicore shells) moved the bands above 1200 cm⁻¹ by a median 0.4% (at most 0.9%), and moved or split the lower ones by a median 0.2% (at most 2.1%). The former's intensities of over 10 km/mol changed by a median 3% (at most 25%).", "Wavenumbers are unscaled, and are for this one structure at rest, with its periodic images moving in phase. Overtones, Fermi resonances, line widths, temperature, other conformers and sites, and coupling to groups that are held are all left out."], "doubts": ["Some of these results are doubtful; see the notes after them."], "on_this_surface": {"moving_atoms": "In₁₀F₆", "modes_given": "0 of 48", "strongest_left_out_for_their_coupling": ["symmetric In–F stretch of F on two In", "In–F stretch of F on three In"], "positions_Å": "In99 -3.66 12.35 11.88; In100 -8.87 15.46 11.87; In101 -8.96 9.40 11.87; In102 -7.16 12.40 11.94; In103 -3.68 6.35 12.10; In104 -14.15 12.41 12.10; In105 -3.66 18.45 12.10; In109 -5.27 15.33 12.22; In110 -5.58 9.30 12.22; In111 -10.64 12.59 12.22; F121 -7.11 14.29 13.11; F122 -8.82 11.51 13.11; F123 -5.56 11.41 13.11; F124 -4.13 8.15 13.42; F125 -4.99 17.16 13.42; F126 -12.37 11.91 13.42"}, "notes": ["No band is left to give on this surface, since every mode is too low, dark, the slab's own, or too strongly coupled to the held atoms."], "notes_on_the_results": {"doubts": ["r²SCAN+rVV10's force constants on this surface are noisy, as two that should be equal differ by 0.7 eV/Å².", "rev-vdW-DF2's force constants on this surface are noisy, as two that should be equal differ by 0.7 eV/Å²."]}, "run_times": ["r²SCAN+rVV10 relaxation in VASP, after a rough warm-up in PBEsol (126 atoms): 4,575 s on 32 vCPUs (AMD EPYC).", "r²SCAN+rVV10 force constants and dipole derivatives by finite differences in VASP, after a rough warm-up in PBEsol, 4 runs (126 atoms): 7,622 to 9,150 s each on 32 vCPUs (AMD EPYC, Intel Xeon).", "rev-vdW-DF2 relaxation in VASP, after a rough warm-up in PBEsol (126 atoms): 1,712 s on 32 vCPUs (AMD EPYC).", "rev-vdW-DF2 force constants and dipole derivatives by finite differences in VASP, after a rough warm-up in PBEsol, 2 runs (126 atoms): 7,913 to 8,870 s each on 32 vCPUs (AMD EPYC).", "PBEsol relaxation in VASP, after a rough warm-up in PBEsol (126 atoms): 1,348 s on 32 vCPUs (Intel Xeon).", "PBEsol force constants and dipole derivatives by finite differences in VASP, after a rough warm-up in PBEsol, 2 runs (126 atoms): 4,272 to 4,888 s each on 32 vCPUs (AMD EPYC).", "PBEsol Born charges by perturbation theory in VASP, after a rough warm-up in PBEsol (126 atoms): 7,896 s on 32 vCPUs (Intel Xeon)."]}